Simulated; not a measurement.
{"formula": "Nb4RuIr3", "space_group": "Pmmm", "property": "Mössbauer parameters", "of": {"nucleus": "99Ru"}, "method": {"name": "r²SCAN", "program": "dft", "known_error": "In our tests its isomer shifts missed 11 measured ones by 0.06 mm/s on average, of a range of 1.9."}, "notes": ["The parameters are for atoms at rest. Velocities are for the γ ray of 89.4 keV. The coupling is eQVzz, for the excited level's tabulated quadrupole moment Q of +231 mb (Stone, IAEA, INDC(NDS)-0833, 2021).", "The isomer shift is against Ru metal, from the density at the nucleus by a straight line that is fitted to the measured shifts of 11 sites. Four of those are complex ions, which we calculated in salts of our own choice. We haven't compared this nucleus's calculated couplings with measured ones.", "Spin–orbit coupling is left out, which can move the gradients at and beside Ir. In our tests it moved some heavy elements' by next to nothing, and Bi's in Bi₂Se₃ by over half."], "caution": "Some of these results are doubtful; see the notes after them.", "structure": {"cell": {"a": 3.801, "b": 4.082, "c": 8.165}, "sites": [["Nb", "1a", 0, 0, 0], ["Nb", "1c", 0, 0, 0.5], ["Nb", "2r", 0, 0.5, 0.2493], ["Ru", "1f", 0.5, 0.5, 0], ["Ir", "1h", 0.5, 0.5, 0.5], ["Ir", "2s", 0.5, 0, 0.2524]], "relaxed_in": "r²SCAN", "starting_structure": "a calculated one from the Alexandria database"}, "values": {"sites": {"Ru": {"isomer_shift_mm_per_s": -0.03, "quadrupole_coupling_mm_per_s": 0.43, "Vzz_1e21_V_per_m2": 5.56, "asymmetry": 0.05, "Vzz_axis": "along a"}}}, "ground_state": {"method": "r²SCAN", "program": "dft", "energy_above_hull_meV_per_atom": 60, "magnetic_order": "none"}, "notes_on_the_results": {"notes": ["At Ru, a coarser mesh of k-points changes the quadrupole coupling by 0.03 mm/s.", "By Löwdin's projections, Ru's d orbitals hold 7.33 electrons, and dxy + dx²−y² − (dxz + dyz)/2 − dz² is −0.03, with z along the axis of Vzz. These counts move charge from anions to cations, so they compare only between sites with like neighbours, and to about 0.03 electron. A positive imbalance makes Vzz more positive, but uneven p orbitals, which aren't counted, often outweigh it."]}, "run_times": {"this_property": ["r²SCAN single point with electric field gradients, 2 runs (8 atoms): 14 s (1,440 k-points) and 21 s (2,940 k-points) on 16 vCPUs (AMD EPYC).", "r²SCAN single point (8 atoms, 700 k-points): 30 s on 4 vCPUs (AMD EPYC).", "Together these used 11 vCPU-minutes."]}}